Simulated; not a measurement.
{"material": "amorphous Sb₆Te₆₉S₂₅", "family": "selector and phase-change alloys", "design": {"base": "Te", "second": "Sb", "second_percent": 6, "third": "S", "third_percent": 25, "fourth": null, "fourth_percent": 0}, "nominal_atomic_percent": {"S": 25.0, "Sb": 6.0, "Te": 69.0}, "method": "A learned potential (a NEP) made 4 melts of about 100 atoms at 1400 K. The DFT code then cooled them on r²SCAN+rVV10's own forces, from 1200 to 300 K at 14 K/ps under 0.3 GPa, at Γ, with large-core PAW datasets, a cutoff of 300 eV, a smearing of 0.15 eV, steps of 7 fs and a loose convergence of the electrons. It then relaxed the atoms and the volume at 0 K, with its usual datasets. The load was chosen to bring six trial glasses near their measured densities when a learned potential cooled them. So fast a quench leaves more disorder than a real glass has, and the composition may really crystallise or unmix. The DFT code calculated the cells in r²SCAN+rVV10 at Γ, without spin. A cell counts as relaxed if no force is over 0.15 eV/Å. A learned potential proposes how the ions follow a strain or a field, and directions in which it slides are pinned. That can leave one cell's modulus a fifth too high. The moduli are Voigt's averages, an upper bound. Neighbours are counted within 0.4 Å of the sum of their covalent radii but not across four-membered rings, and their means are over the atoms. The mean bond length averages each kind of bond's median. The formation energy is from the elements' crystals, in the same build and at the same cutoff but on their own k-meshes, with no correction. The electrons' responses are plain r²SCAN's. ε∞ and the Born charges are by perturbation theory, on a shifted 2×2×2 mesh. The spectrum is the DFT code's, of independent electrons on a 2×2×2 mesh, with the empty bands raised by HSE06's shift. Tauc's line is fitted where α is 100,000 to 400,000 per cm. The index is at 1550 nm, from that spectrum alone. The index leaves out the defects' absorption, below the Tauc gap or under 0.25 eV in r²SCAN. From that cut up to the foot of the range of Tauc's fit, or to 0.2 eV above the cut if that is higher, ε₂ is capped by a curve of Tauc's form, (1 − cut/E)², which is scaled to meet the spectrum there, so that ε₂ falls to zero with no step. That shape is a choice. The index's standard error holds the cut and the cap still. A nearly gapless cell's index can be a fifth from the others'. The gap between a cell's HSE06 levels is left out where its gap at Γ in r²SCAN+rVV10 is under 0.25 eV, as such a cell may have a lower state with spin. In plain r²SCAN the mean gap of the cells whose HSE06 gaps are given is 0.56 eV at Γ, but 0.39 eV on the spectrum's mesh, so a gap at Γ can overstate a cell's band gap.", "check_against_measurements": "None of these values has been checked against measurements.", "density_g_per_cm3": {"mean": 5.009, "standard_error": 0.027, "cells": 4}, "youngs_modulus_gpa": null, "refractive_index": {"mean": 3.789, "standard_error": 0.046, "cells": 4}, "tauc_gap_ev": {"mean": 0.884, "standard_error": 0.018, "cells": 4}, "mean_coordination": {"mean": 2.205, "standard_error": 0.032, "cells": 4}, "mean_bond_length_angstrom": {"mean": 2.65, "standard_error": 0.008, "cells": 4}, "formation_energy_ev_per_atom": {"mean": 0.08, "standard_error": 0.003, "cells": 4}, "reuss_lower_bound_on_youngs_modulus_gpa": null, "neighbours": {"S": {"S": {"number": 0.3, "median_distance_angstrom": 2.05}, "Sb": {"number": 0.61, "median_distance_angstrom": 2.504}, "Te": {"number": 1.04, "median_distance_angstrom": 2.446}}, "Sb": {"S": {"number": 2.542, "median_distance_angstrom": 2.504}, "Te": {"number": 0.583, "median_distance_angstrom": 2.869}}, "Te": {"S": {"number": 0.377, "median_distance_angstrom": 2.446}, "Sb": {"number": 0.051, "median_distance_angstrom": 2.869}, "Te": {"number": 1.79, "median_distance_angstrom": 2.796}}}, "spectrum": {"note": "Near and below the gap it includes the defect states that so fast a quench leaves. There one cell's transition can dominate, and so coarse a mesh can exaggerate it. Points that those lowest transitions dominate are left out.", "photon_energy_ev": [0.9, 1.4, 1.9, 2.4, 2.9, 3.4, 3.9], "epsilon_2": [2.568, 5.758, 12.419, 14.911, 14.79, 12.803, 10.327]}, "each_cells_hse06_gap_between_levels_at_gamma_ev": [1.058, 0.576, null, null], "hse06_shift_of_the_spectrum_ev": 0.329, "each_cells_refractive_index": [3.84, 3.878, 3.665, 3.77], "notes_on_the_results": {"why_null": "Values of youngs_modulus_gpa and reuss_lower_bound_on_youngs_modulus_gpa that aren't known to be sound are left out.", "remarks": ["Cell 2 gave no response to a field. Its gap in r²SCAN is under 0.25 eV, at Γ or on a 2×2×2 mesh, which is too narrow for a response to a field.", "Cell 3 gave no response to a field. Its gap in r²SCAN is under 0.25 eV, at Γ or on a 2×2×2 mesh, which is too narrow for a response to a field.", "Cell 4 gave no response to a field. Its gap in r²SCAN is under 0.25 eV, at Γ or on a 2×2×2 mesh, which is too narrow for a response to a field.", "HSE06's highest filled and lowest empty levels at Γ may be a defect's.", "HSE06's shift is how much further apart it puts the six levels on each side of the gap, on average, than r²SCAN does.", "Tauc's line is fitted to the cells' mean r²SCAN spectrum of independent electrons, raised by HSE06's shift, where α is 100,000 to 400,000 cm⁻¹.", "The cells that have a spectrum have a mean density of 5.009 g/cm³.", "The index depends on the place and the shape of its cut. With a linear ramp from 0.2 eV below the cut to 0.2 eV above it, in place of the cap, it would be 3.882."]}, "run_times": ["melt and quench on a learned NEP in LAMMPS, and an anneal on PET-MAD-S 1.6, of which only 4 hot melts are used here, 6 runs (100 atoms): 901 to 1,038 s each on 4 vCPUs (AMD EPYC).", "r²SCAN+rVV10 dynamics in the DFT code, for one of a quench's four stages, 16 runs (100 atoms): 265 to 401 s each on one H100.", "r²SCAN+rVV10 relaxation, 4 runs (100 atoms): 87 to 172 s each on 8 vCPUs (AMD EPYC).", "r²SCAN optical spectrum and HSE06 levels in the DFT code, 4 runs (100 atoms): 179 to 397 s each on 16 vCPUs (AMD EPYC, Intel Xeon).", "r²SCAN+rVV10 elastic constants in the DFT code, with the ions' moves proposed by the learned potential PET-MAD-S 1.6, 4 runs (100 atoms): 191 to 393 s each on 16 vCPUs (AMD EPYC, Intel Xeon).", "r²SCAN response to a field in the DFT code (100 atoms): 25 s on one H100.", "r²SCAN+rVV10 force constants in the DFT code, along moves proposed by the learned potential PET-MAD-S 1.6 (100 atoms): 143 s on 16 vCPUs (AMD EPYC)."]}